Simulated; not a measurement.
{"formula": "Na4HfTe4", "space_group": "I-42m", "property": "refractive index and optical absorption", "method": {"name": "r²SCAN+rVV10 by independent particles, moved to HSE06's gap, without excitons, local fields, phonons or spin–orbit coupling", "program": "dft", "known_error": "In our tests on 54 crystals with direct gaps over 1.2 eV, it missed the refractive index measured below the gap by 3% on average, while Abbe numbers were about a quarter too high, and absorption near the edge was often only half the measured."}, "notes": ["If p, d or f levels of Te form a band edge, spin–orbit coupling mixes them, which can brighten a weak or forbidden transition, though not one that parity forbids, and can shrink the spread between polarisations.", "The onsets share the error of HSE06's gap. In our tests on 150 semiconductors to which it gave 1 to 4 eV, HSE06 missed the measured gap by 0.3 eV on average, and was up to about 1 eV too narrow in ionic ones.", "Coordinates of k are in the reciprocal axes of the conventional cell.", "The remaining notes are on the crystal's structure and ground state.", "The gap in r²SCAN+rVV10 is typically 20 to 30% too narrow, by our tests.", "With spin–orbit coupling a gap in r²SCAN+rVV10 is usually too narrow, so it needn't be nearer the real one than the gap without."], "caution": "Some of these results are doubtful; see the notes after them.", "values": {"refractive_index_at_long_wavelengths": 2.12, "electronic_permittivity": 4.51, "refractive_index_at_589_nm": 2.29, "refractive_index_at_589_nm_by_polarisation": {"across c": 2.3, "along c": 2.28}, "birefringence_at_long_wavelengths": 0.016, "birefringence_at_589_nm": 0.019, "abbe_number": 8.0, "onset_of_direct_absorption_at_1_per_μm_eV": 3.15, "onset_above_band_gap_eV": 0.27, "onset_of_direct_absorption_at_10_per_μm_eV": 3.37, "direct_absorption_at_589_nm_per_μm": 0, "efficiency_of_an_ideal_solar_cell_0.5_μm_thick_by_direct_absorption_percent": 2.9}, "structure": {"cell": {"a": 7.393, "c": 12.429}, "sites": [["Na", "4c", 0, 0.5, 0], ["Na", "4e", 0, 0, 0.3042], ["Hf", "2a", 0, 0, 0], ["Te", "8i", 0.2124, 0.2124, 0.1273]], "relaxed_in": "r²SCAN+rVV10", "starting_structure": "a calculated one from the Alexandria database"}, "ground_state": {"method": "r²SCAN+rVV10", "program": "dft", "energy_above_hull_meV_per_atom": 111, "magnetic_order": "none"}, "notes_on_the_results": {"notes": ["Every transition is moved up by 0.48 eV, which makes the least direct gap 2.99 eV, as in HSE06. The band gap in HSE06 is 2.88 eV, and without phonons nothing is absorbed between the two.", "The transition across r²SCAN+rVV10's least direct gap, at the zone-boundary point k = (0, 0, 1), is forbidden or nearly so: its Kane energy 2|p|²/m is under 0.01 eV. The first transition at that point whose mean Kane energy is 1 eV or more lies 0.16 eV higher.", "Some polarisation reaches 1 per μm at 3.14 eV, and at 3.29 eV all of them do, a spread of 0.15 eV. By axis, it is first reached at 3.14 eV across c and 3.29 eV along c.", "Up to 10 eV, the mean ε₂, smoothed by 0.1 eV, has peaks of 6.1 at 3.8 eV, 7.9 at 6.5 eV and 5.4 at 7.2 eV.", "Sunlight (AM1.5G) offers 2.5 mA/cm² above the band gap of 2.88 eV, of which a film 500 nm thick on a mirror, with no reflection at its front, absorbs 1.2 by direct transitions. With only the radiative loss of a perfect absorber with that gap, a film's efficiency would be 2.9%.", "Spin–orbit coupling, which is left out, narrows the least direct gap by 0.12 eV, and may move the onsets by as much."]}, "run_times": {"this_property": ["HSE06 single point with band energies (9 atoms, 3×3×3 k-mesh, bands at 5 k-points): 36 s on 16 vCPUs (Intel Xeon).", "r²SCAN+rVV10 single point with independent-particle optics (9 atoms, 75 k-points, 126 bands, k·p interpolation between the k-points): 49 s on 4 vCPUs (Intel Xeon).", "r²SCAN+rVV10 single point with independent-particle optics (9 atoms, 75 k-points, 1 k-point for the optics, 28 empty bands): 39 s on 4 vCPUs (Intel Xeon).", "Together these used 15 vCPU-minutes."]}}